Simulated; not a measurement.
{"formula": "KInPu2Cl8", "space_group": "P2/m", "property": "magnetic ordering temperature, exchange couplings and magnons", "method": {"name": "r²SCAN+U (U = 1 eV on Pu) fit to collinear orders' energies, with a classical Monte Carlo", "program": "The DFT code and UppASD 6.0.2", "known_error": "Our tests had too few crystals with such spins to give its error."}, "notes": ["These values belong to the calculated collinear order, which may well not be the real one, and another order would have others.", "The couplings are from the energies of collinear orders, with the relaxed crystal held. 16 runs were made, in cells of up to 24 atoms. The k-meshes have 12 to 24 points.", "The Curie–Weiss temperature is much rougher than an ordering temperature, and can have the wrong sign where couplings compete.", "With the same couplings, quantum spins S would have mean-field and Curie–Weiss temperatures (S + 1)/S times as large as these classical ones.", "With a U the couplings and magnons may still be too strong. Classical spins order too low, which can hide that in the temperature.", "The remaining notes are on the crystal's structure and ground state.", "r²SCAN+U can choose the wrong magnetic order, or give one to a crystal that really has none."], "caution": "Some of these results are doubtful; see the notes after them.", "values": {"neel_temperature_K": null}, "structure": {"cell": {"a": 7.15, "b": 8.7, "c": 6.526, "beta": 93.82}, "sites": [["K", "1a", 0, 0, 0], ["In", "1b", 0, 0.5, 0], ["Pu", "2l", 0.5, 0.2497, 0.5], ["Cl", "2m", 0.2929, 0, 0.6335], ["Cl", "2n", 0.2926, 0.5, 0.629], ["Cl", "4o", 0.2784, 0.2483, 0.1543]], "relaxed_in": "r²SCAN+U (U = 1 eV on Pu)", "starting_structure": "a calculated one from the Alexandria database"}, "ground_state": {"method": "r²SCAN+U", "program": "dft", "energy_above_hull_meV_per_atom": 69, "magnetic_order": "antiferromagnetic"}, "notes_on_the_results": {"notes": ["Because of the f moments of Pu, none of the figures below is given as a value.", "They are fitted to E = −Σ J e·e over pairs of unit vectors, so a positive J favours parallel spins. There are 7 couplings, out to 8.4 Å, which take in those of longer bonds. Of the couplings, 4 are too small to tell from none, and taken as none. The fit has no separate term for one bond within that reach, at 8.37 Å, so its coupling is either missing or taken in by others. The fit misses the energies by 0.01 meV per spin, where those energies span 0.85 meV per spin. The spins are Pu 5.0 μB, by the orders' net moments. Spin–orbit coupling is left out, and the functional describes the f moments of Pu badly, so what follows may be far from the truth. One of the orders lies 0.07 meV per spin below the calculated order.", "The chief couplings in meV, each with the first atom's number of such neighbours and how their spins lie: Pu–Pu −0.44 (1 at 4.35 Å, opposed), −0.34 (1 at 4.35 Å, opposed), +0.03 (2 at 7.85 Å, opposed).", "All of one atom's couplings add up to: Pu +0.73 meV. In such a sum each counts as positive where it favours this order. In the model, parallel spins lie 0.73 meV per spin above this order, with the structure held.", "Cooled in UppASD, the model ends in a spiral or canted state, 0.05 meV per spin below this order. That gain is 12.3% of the cooled state's energy. In that state the Pu–Pu pairs at 7.85 Å that are opposed in this order have a mean cosine of +1.00.", "In a classical Monte Carlo (UppASD) the cooled state orders at 0.71 K, against 3.2 K in mean field. That state isn't the collinear order that was calculated. In one direction its order has next to no stiffness, since its layers or chains are hardly coupled or since couplings cancel, and a lone layer or chain of such spins never quite orders. So the Monte Carlo's figure is only an estimate: the temperature at which the order spreads across the finite sample that was simulated, or across one of its layers. Whether and where the real crystal orders would depend on its anisotropy and on quantum fluctuations, which are left out. The Curie–Weiss temperature is −2.8 K for these classical spins.", "The remaining notes are on the crystal's structure and ground state.", "The ground state's moments on plutonium are the spins alone, without the orbital moments that spin–orbit coupling brings. The real moments on plutonium, and their order, may be quite different, or they may vanish."]}, "run_times": {"this_property": ["r²SCAN+U single point, 2 runs (12 atoms, 24 k-points, spin-polarised): 27 to 36 s each on 4 vCPUs (AMD EPYC).", "r²SCAN+U single point, 14 runs (24 atoms, spin-polarised): from 14 s to 76 s (both of those: 12 k-points) on 16 vCPUs, summing to 7.0 min.", "UppASD, classical Heisenberg Monte Carlo temperature scan with the model's ground state (2 spins and 4 couplings per cell, supercells of some thousands of spins): 42 s on 16 vCPUs (Intel Xeon).", "Together these used 2.1 vCPU-hours."]}}